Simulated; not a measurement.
{"material": "amorphous Hf₈₃Zr₁₇ oxide", "nominal_atomic_percent": {"Hf": 27.67, "O": 66.67, "Zr": 5.67}, "how_its_cells_were_made": "The learned potential PET-MAD-S 1.6 cooled 6 melts of about 101 atoms (starting temperature 4200 to 4400 K) at 93 to 97 K/ps, with its pressure corrected to DFT's, to 45% of their starting temperature, and then to 300 K in a few ps. VASP, in r²SCAN+rVV10 without spin, then relaxed each glass's atoms and volume at 0 K. Springs kept the hot anions from pairing. So fast a quench leaves more disorder than a real glass has, and the composition may really crystallise or unmix.", "cell": "Number 2 of 6. One cell's values scatter about the glass's.", "atoms_in_the_cell": {"Hf": 28, "O": 68, "Zr": 6}, "structure": {"method": "A learned potential's quench, last relaxed in r²SCAN+rVV10 by our DFT code.", "cubic_cell_side_angstrom": 10.725, "positions_angstrom": {"Hf": [[6.36, 6.91, 7.64], [2.43, 2.34, 7.57], [0.66, 1.92, 4.06], [0.97, 9.2, 4.15], [0.4, 10.46, 7.3], [5.89, 3.23, 6.73], [8.22, 5.63, 10.01], [2.37, 0.25, 9.95], [3.35, 10.19, 2.12], [3.83, 6.96, 3.67], [6.18, 7.43, 0.86], [8.56, 1.02, 5.75], [3.35, 5.09, 1.0], [7.97, 2.33, 9.31], [8.73, 3.29, 1.77], [0.5, 4.6, 10.04], [8.26, 5.42, 4.53], [0.44, 5.49, 2.35], [3.88, 0.85, 5.01], [5.83, 3.66, 3.26], [10.13, 3.63, 6.97], [8.47, 9.17, 8.74], [6.9, 0.25, 2.57], [3.18, 8.62, 7.57], [10.31, 0.29, 0.86], [9.02, 8.39, 1.88], [0.66, 7.86, 10.02], [3.16, 5.44, 8.39]], "O": [[10.47, 8.77, 8.29], [1.12, 4.47, 5.95], [6.55, 1.21, 6.05], [2.14, 6.11, 10.21], [2.39, 8.92, 9.44], [4.9, 0.23, 3.31], [10.28, 6.28, 9.53], [2.66, 8.59, 3.21], [6.02, 2.58, 8.77], [1.79, 6.93, 7.81], [9.16, 1.89, 0.17], [7.12, 8.83, 10.35], [1.65, 3.55, 3.51], [4.29, 6.87, 7.55], [9.74, 4.49, 3.35], [7.06, 6.65, 5.72], [4.2, 9.89, 6.16], [4.33, 1.62, 6.93], [4.6, 5.09, 4.01], [1.59, 10.25, 1.01], [6.44, 4.94, 7.63], [2.32, 0.18, 7.8], [7.05, 9.02, 6.87], [3.69, 0.89, 0.75], [4.1, 4.46, 9.89], [0.39, 0.45, 9.65], [6.23, 6.34, 9.92], [7.33, 4.8, 2.66], [1.48, 8.9, 6.19], [7.35, 2.18, 2.92], [7.25, 0.24, 8.98], [7.83, 10.43, 4.35], [6.95, 8.75, 2.44], [9.1, 10.69, 7.33], [2.28, 2.09, 5.5], [2.37, 5.93, 2.59], [4.69, 9.04, 1.01], [6.94, 3.93, 5.09], [4.67, 6.46, 1.75], [10.68, 0.1, 5.23], [9.46, 3.93, 8.96], [8.12, 6.77, 0.92], [1.45, 4.14, 8.34], [5.06, 9.0, 8.56], [2.73, 6.29, 5.27], [3.74, 4.02, 6.98], [0.41, 7.23, 4.23], [1.48, 4.17, 1.0], [8.16, 7.18, 8.52], [6.23, 1.15, 0.69], [5.22, 8.13, 4.37], [9.59, 5.48, 6.15], [2.76, 2.26, 9.57], [8.47, 10.44, 1.49], [9.77, 9.06, 10.65], [7.46, 3.78, 0.0], [0.43, 1.91, 7.38], [8.28, 2.59, 7.24], [4.58, 3.51, 1.57], [0.13, 7.19, 1.32], [4.63, 2.71, 4.66], [10.45, 9.59, 2.69], [2.2, 0.34, 3.72], [9.77, 4.73, 0.79], [8.56, 7.31, 3.72], [10.35, 1.81, 2.35], [4.53, 0.57, 9.21], [9.78, 2.56, 5.17]], "Zr": [[0.79, 6.49, 6.04], [2.94, 4.17, 4.91], [4.71, 2.47, 10.41], [5.68, 10.21, 10.39], [5.63, 10.72, 7.47], [7.09, 8.44, 4.72]]}}, "density": {"method": "The volume that VASP's r²SCAN+rVV10 gave after the learned potential's quench.", "known_error": "It was 4% from the measured density (root mean square) in 45 oxide glasses and dense films.", "g_per_cm3": 8.93}, "thermal_conductivity": {"method": "Calculated by the harmonic theory of Allen and Feldman, in r²SCAN+rVV10 without spin, by our plane-wave PAW DFT code. That relaxed the cell's atoms again at its volume, to 0.003 eV/Å, and found its force constants by perturbation theory, at 500 eV and Γ. They were interpolated to 4×4×4 wavevectors, with the long-ranged forces of the Born charges. A mode's diffusivity sums its couplings to the others by the heat flux, and we gave that sum's delta function a Gaussian's standard deviation of 1.1 meV, which is four spacings of the lower half of the modes. The modes have Bose–Einstein statistics, and the structure is frozen at every temperature. Anharmonicity, the long free paths of sound waves, any electrons' heat and a film's interfaces are left out.", "known_error": "It usually reads low, and it failed its check on films. For about 55 bulk oxide glasses at room temperature, it gave a median 0.8 of the measured value, and 0.65 to 1.1 for eight in ten. About a quarter of those were measured as diffusivities, which we multiplied by our own heat capacities. For 19 oxide and nitride films the median was 0.8 too, but that range was 0.5 to 1.6, and it predicted the changes between one laboratory's films no better than assuming none. In–Zn and In–Ga–Zn oxides read 0.45 to 0.75, and no oxide of Hf or Zr could be checked. Other temperatures are nearly unchecked, and the cold values can be much lower still, as Si₃N₄'s was at 100 K.", "at_300_k_w_per_m_k": 0.879, "along_x_y_and_z_at_300_k_w_per_m_k": [0.896, 0.88, 0.862], "by_temperature_w_per_m_k": {"100 K": 0.424, "150 K": 0.592, "200 K": 0.72, "250 K": 0.813, "300 K": 0.879, "400 K": 0.962, "500 K": 1.01, "600 K": 1.03}}, "dielectric_response": {"method": "Perturbation theory in r²SCAN+rVV10 by our DFT code, on a shifted 2×2×2 mesh, with the ions' part from the harmonic modes at Γ. One soft mode can dominate that part in a cell.", "known_error": "These weren't themselves checked against measurements. In 356 oxide cells both constants were a median 2% above those of a method in VASP, whose static constant erred by about 25% against measured oxides. That one was 1.6 to 1.8 times too high for five of nine films with much La or Zr, and only 0.4 to 0.6 of the four highest measured constants, those of Nb₂O₅, SrTa₂O₆, LaLuO₃ and a bismuth borate.", "electronic_dielectric_constant": 4.54, "static_dielectric_constant": 21.9, "mean_born_charges_e": {"Hf": 5.1, "O": -2.52, "Zr": 4.83}}, "run_times": ["r²SCAN+rVV10 relaxation, perturbation theory with a field and Allen–Feldman sums in our DFT code (102 atoms): 802 s on 16 vCPUs (AMD EPYC)."]}